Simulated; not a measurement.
{"film": "Pt", "face": "Pt(111)", "precursor": "Pt(CH3)2(cod)", "co_reactants": ["HCOOH"], "abbreviations": {"cod": "1,5-cyclooctadiene, C8H12"}, "about": "A calculated cycle of thermal atomic layer deposition (ALD), in growth on one face of the film itself, so it says nothing of nucleation on another material. Its values are calculated, and use a measurement only where they say so. The precursor and the process may never have been tried, and volatility wasn't calculated. * marks an adsorbed species, (g) a gas and (s) a solid. Formulas show which atoms are joined, and no multiple bonds.", "caveat": "In rev-vdW-DF2's tests of this slab with Cl, CO and an adatom, a finer k-mesh than the energies' moved an energy of adsorption by up to 0.02 eV (1.5%), a wider cell (where the site was the same) by 0.03 eV (1.7%), and more held layers by 0.04 eV (2.7%), where the percentages are of those energies' mean size.", "series": ["Thermal ALD on Pt(111) with HCOOH, in which the metal's precursor changes", "Thermal ALD on Pt(111) from Pt(CH3)2(cod), in which the co-reactant changes", "Thermal ALD from Pt(CH3)2(cod) and HCOOH, in which the film or its face changes"], "conditions": "Pt(CH3)2(cod) at 10 Pa for 2 s, then HCOOH at 100 Pa for 10 s, each followed by 5 s in vacuum.", "method": {"slab": "The slab was cut from the crystal at rev-vdW-DF2's lattice (a = 3.954 Å), and is 6.8 Å thick, with its lowest 50% of atoms held.", "dft": "Plane-wave PAW DFT in our DFT code. Each adsorbed fragment and each step was calculated alone on a slab about 11 to 14 Å wide. Learned potentials proposed poses and paths, and rev-vdW-DF2 gave the structures and the adsorbates' harmonic vibrations. r²SCAN+rVV10, optB88-vdW and RPBE are single points on those. optB88-vdW is close kin to rev-vdW-DF2, so their agreement shows little. RPBE has no dispersion, and can leave a molecule unbound on those structures, which acts as a false barrier to its landing, so its kinetics means little for bulky precursors.", "network": "The steps were listed by rule: the loss of each ligand, the scissions of small fragments, chosen transfers of H and of ligands, and the ways to volatile products. A step outside that list may be faster. A metal complex or silane that any of our cycles doses is taken only in the pose in which it lands, even where a step makes it on the face. Some have a form that is lower by 0.2 to about 2 eV, so such a step can be far too slow. A larger ligand breaks down only by the one or two routes that a rough search with the learned potential PET-MAD found easiest, and takes H in one order. That choice matters: for one Ru precursor, adding other cycles' carbon fragments cut the growth 7 to 600 times, and the precursor's own deposition thousands of times.", "rates": "Harmonic transition-state theory, on the adsorbates' own modes less a saddle's lowest, with those under 50 cm⁻¹ raised to that, and ideal gases with their full entropy. There's no tunnelling, and equivalent paths count once. Diffusion and a molecule's landing in its adsorbed state are assumed to have no barrier. An atom joins or leaves a solid, with no barrier, as a bare adatom. On a flat face a lone one usually lies well above the solid, so the last ligand may leave more easily at a real step or island. A metal atom can also do so with one of the face's O, as at a kink, and in a further run with one halogen. Either can give etching, which may or may not be real. Where DFT's layers of a compound film's own elements, or of Al or Zn, gather into islands, atoms also pass straight between those and the solids, which can speed etching as well as growth, though a step's values are a lone adatom's. Other atoms first have to leave theirs.", "simulation": "Our own mean-field rate equations, with 15 sites a nm² and nothing fitted to measurements, ran from the clean face for up to 100 cycles. Residues can go on building up for thousands, so even a growth that isn't marked as still changing may later fall, or stop. By-products never return, one with a metal, Si or B but no C or H leaves no faster than its vapour pressure in that functional allows (where it isn't also a reactant, and the calculated solids and 100 Pa of O2 can make it up; RPBE's is often many powers of ten above the others', and can give false etching), and the face keeps its structure. In a cycle, residues stay on top and block the face, and a solid that their chemical potentials favour is only noted. The precursor was also run by itself, on the steps that all its cycles on this face share, and once more with its metal's carbides, nitrides, oxides and phosphides free to grow and one atomic layer of the film within reach. Any carbon of its own can also become graphite, with no barrier, in a third such run, and in no other. In those three its own O, and its N except on a nitride, are crowded as its other fragments are. No other solid has a surface of its own, so the model can miss the growth of an oxide that ends a real window. The cycles ended sooner only where they repeated exactly, or were very slow to integrate. Any others are marked as still changing if their deposit varied by over 5% plus 0.005 atoms a nm² in the last 30, unless they swing. A swing's mean can depend on the time steps. Bare foreign adatoms that are under 1e-20 a site name no solid, unless the face also holds islands of them, or bare carbon chains.", "crowding": "A fragment's binding weakens as in DFT's layers of it, or of one with the same two or more atoms other than H, and steeply beyond the densest, which a small cell can make too sharp for a large ligand. Any other, and NH3, is raised by the layer's spreading pressure times its van der Waals footprint, and if it's volatile by at most its binding. Any attraction in DFT's layers is left out, unless single atoms gather into islands. A gas with a calculated vapour pressure counts as volatile above 1e-4 Pa, a sharp switch that can itself start or stop the growth. Only this cycle's own layers lend their curves, so another cycle on this face may crowd the same fragment differently. A molecule that may lie on top of the layer takes almost no room, so one that evaporates slowly can pile up past a layer. A metal complex's saddle is raised as its reactants are, and any other by the mean of its two sides. There are no hydrogen bonds between unlike species, so NH3 and H2O are hindered too much. In 5678 of our rev-vdW-DF2 calculations of a fragment or a saddle in a layer of another, made after this rule was chosen, the mean rise was 0.52 eV, and 0.80 eV by this rule, whose mean error was 0.50 eV (77% of the rises' mean size). 40% of those layers were of O, CO, Cl or F, and 75% on pure metals. A full layer can jam, since a step's products need their whole size in it, which can give a false lack of growth. Growth can be very sensitive to those sizes: making one residue 7% smaller cut one cycle's a hundredfold, and giving fragments that differ only in H their own sizes, in place of one, moved some onsets by over 200 K, in several functionals alike. The model also assumes that H crowds only H, that bare metal atoms crowd only each other, that a co-reactant's own O, N, halogen, Si, B, Al or Zn species crowd only each other (but for O beside a halide or oxide precursor), and that all the rest crowd each other. In DFT's layers those groups do crowd each other. The assumption stands in for a real layer's defects and for reactions on top of it, so the groups' amounts can add up to more than a real face holds. One further run has a single group. Where a layer was calculated in two cells, and its lone fragment binds more strongly in the wider one than in the narrower, that gain is left out, as is any smaller repulsion."}, "checks_against_measurements": ["This model missed our pass mark against published processes (70% of each outcome right, and temperatures within 50 K, better than guessing their median and 75% in order). So did an earlier version, whose cases guided its changes. It ran at its own doses, on flat faces, and is fitted to no case, but wasn't built blind to any. Growth counted, self-limited or not, at any temperature that the paper tried, unless one foreign solid stayed favoured. The figures are rev-vdW-DF2's. Its new cases are too few for a pass. Of 6 processes that grew the metal, it grew it in 3, but all of those are just old cases with one more dose. In 6 that grew an oxide or a nitride, it grew no metal, but nothing else either. For 7 precursors, its temperatures of decomposition were a mean 219 K from the published ones (42% of the absolute temperature; +162 K with its sign), or 120 K (23%; +40 K) if their carbon can become graphite, against 85 K for guessing their median. Many of the published ones are only upper bounds, and one is disputed. On the old cases, which are no test of the changes, it grew the metal in 19 of the 24 that did (RPBE in 4, and rev-vdW-DF2 in 2 if every adsorbate crowds every other), and wrongly in 3 of the 11 that didn't. It was off by 78 K (16%; +58 K) in 18 lowest reported temperatures of growth, against 47 K for guessing, and by 267 K (50%; +255 K) in 8 of decomposition, or 126 K (24%; +37 K) with graphite, against 86 K. Temperatures outside 50 to 650 °C count as those ends, and without graphite 9 of the 15 precursors didn't decompose below 650 °C. Most of the processes that grew the metal burn the ligands of Ru, Rh or Ir, and none confirms the model's growth from a chloride, or of a silicide or an aluminide.", "The model also missed our pass mark on published processes for Co, Cu, Ni, Pt, W and four nitrides, with no silicide or aluminide among them. They were listed beforehand, but the model was then changed after runs on closely related cycles, and a few weren't calculated. In rev-vdW-DF2 it grew the metal in 13 of 15 that did (7 if every adsorbate crowds every other, and 4 in RPBE), though two of those were only a Cu precursor's own decomposition. The count stayed at 13 until more of nitrogen's steps were added, which made it 14, but that came after these results had been seen, so the gain is no test. It grew the metal in just 2 of 12 more that had been set aside as poorer tests. It grew a conducting nitride in 2 of 10 that did, and only from 450 °C. Of 28 that gave an oxide, another nitride or nothing, it wrongly grew the conductor in 11 (4 with that crowding), and nothing in 14. With O₂ or O₃ as the only co-reactant, all 12 processes of Co, Cu, Ni and W really gave oxides, but it gave the metal in 7. It was off by a mean 122 K (23% of the absolute temperature; +89 K with its sign) in 11 lowest reported temperatures of growth, most of all on the nitrides, against 79 K for guessing their median. In 11 temperatures of decomposition, many only bounds and none on Cu or Ni, it was off by 264 K (51%; +264 K), or 135 K (26%; +84 K) with graphite, against 66 K. Those figures count as 650 °C the 2 that didn't grow below that, and the 7 that didn't decompose (1 with graphite).", "Against the tabulated enthalpies of 26 whole reactions of 12 precursors (halides, carbonyls and RuO₄), for each molecule of precursor, the mean absolute error was 1.57 eV (47% of the mean size) in rev-vdW-DF2, 1.59 (47%) in r²SCAN+rVV10, 1.94 (57%) in optB88-vdW and 1.76 (52%) in RPBE. Every one was too far uphill in every method, so the methods' spread doesn't show this error. VASP repeated three of them in all but RPBE, and was a further 0.05 to 0.36 eV uphill (2% to 13% of the error). In rev-vdW-DF2, 93 differences between them of over 0.3 eV (5.1 on average) were 15% off, and 95% had the right sign. So rev-vdW-DF2 missed our pass mark (0.5 eV and 15%). For 3 that burn two precursors' ligands, the mean absolute error was 5.53 eV (8.9% of the mean size) in rev-vdW-DF2, 4.46 (7.1%) in r²SCAN+rVV10, 5.67 (9.1%) in optB88-vdW and 4.88 (7.8%) in RPBE. So rev-vdW-DF2 missed our pass mark (the same).", "Against 15 barriers of small molecules on Ru, Rh, Ir and NiAl, derived from measurements (three are those of functionals that match molecular beams, one of them RPBE), the mean absolute error was 0.41 eV (46% of the mean size) in rev-vdW-DF2, 0.50 (55%) in r²SCAN+rVV10, 0.35 (39%) in optB88-vdW and 0.16 (18%) in RPBE. On average rev-vdW-DF2 put the 7 from the gas 0.56 eV (77%) too low, the 5 splittings on the surface 0.29 eV (31%) too low and the 3 recombinations 0.28 eV (22%) too high. In rev-vdW-DF2, 29 differences between them of over 0.2 eV (0.87 on average) were 58% off, and 86% had the right sign. So rev-vdW-DF2 missed our pass mark (0.2 eV and 25%, with differences under 50% off and 85% right in sign). RPBE met it. Trends between faces are barely tested. No measured case had a halogen, a precursor or a large ligand, or was on Mo or a silicide.", "Against 9 binding energies of H, O and small molecules on Ru, Rh and Ir, derived from measurements, the mean absolute error was 0.33 eV (29% of the mean size) in rev-vdW-DF2, 0.49 (43%) in r²SCAN+rVV10, 0.33 (29%) in optB88-vdW and 0.29 (25%) in RPBE. In rev-vdW-DF2, all of them were too strong. RPBE's error is mostly that of NH₃ and two alkanes, which it binds too weakly or not at all. In rev-vdW-DF2, 7 differences between them of over 0.2 eV (0.61 on average) were 25% off, and 100% had the right sign. So rev-vdW-DF2 missed our pass mark (0.2 eV and 25%, with differences under 50% off and 85% right in sign). Trends between faces are barely tested. No measured case had a halogen, a precursor or a large ligand, or was on Mo or a compound."], "this_network": {"fragments": 78, "steps": {"with a saddle": 109, "with no saddle on their lowest proposed path": 5, "with an estimated top": 1, "left out for want of a value": 1}, "layers": 12, "left_out": ["CH3OH* → CH3* + OH*"]}, "how_steps_are_given": "Each functional's list is the reaction energy and the barrier (electronic, in eV), and log10 of the rate constant per second at 200, 300 and 400 °C. All are for the bare face, and count from reactants that lie apart, so crowding changes them. A rate is the constant times each reactant's coverage, and a landing's is for one site at its dose's pressure. The bonds and the prefactor are rev-vdW-DF2's, and the prefactor goes with the electronic barrier at 300 °C. The lists of fastest steps rank only scissions, chosen transfers and desorption, and not additions or most other reverse steps, which may be faster.", "cycle": {"simulation": "rev-vdW-DF2's at 450 °C", "outcome": "self-limited growth", "its last cycle's balance for each Pt atom, to two figures, without traces but with side reactions, which an endless supply of gas can make huge": "Pt(CH3)2(cod)(g) + 5500 HCOOH(g) → Pt(s) + 0.096 cod(g) + 5300 CO2(g) + 0.47 C2H2(g) + 280 CO(g) + 5300 H2(g) + 260 H2O(g)", "route": "One closed route along that cycle's net flows, for one unit of Pt. Others run beside it, so its net reaction needn't be the balance.", "net": {"reaction": "Pt(CH3)2(cod)(g) + 10 HCOOH(g) → Pt(s) + 20 CO(g) + 19 H2(g)", "electronic energy, and free energy at 200, 300 and 400 °C with each gas at 1 bar, in eV": {"rev-vdW-DF2": [25.44, 2.21, -1.64, -5.52], "r²SCAN+rVV10": [27.84, 4.61, 0.76, -3.12], "optB88-vdW": [23.71, 0.47, -3.37, -7.25], "RPBE": [21.76, -1.48, -5.32, -9.2]}, "agreement": "The functionals disagree on the sign at 300 °C, where they differ by up to 6.08 eV, or 219% of its mean size.", "by_other_methods": {"about": "Enthalpy at 298 K, partly from measurement. The gases and the solid's free atoms are in each method, in Gaussians, with rev-vdW-DF2's vibrations. The atoms condense by their elements' measured enthalpies of sublimation (CRC Handbook, 2000), and a compound forms from its elements in rev-vdW-DF2. It has no spin–orbit coupling, whose lowering of a heavy atom would put deposition further downhill. No rate or simulation uses it. Against the tabulated enthalpies of 12 reductions of gaseous halides and oxides by H₂, the mean absolute error was 0.46 eV (20% of the mean size) in ωB97M-V, 0.55 (23%) in ωB97M(2) and 0.35 (15%) in CCSD(T). So ωB97M-V missed our pass mark (0.5 eV and 15%). On the 26 reactions by which the slabs' methods were checked, the mean absolute error was 0.72 eV (21% of the mean size) in ωB97M-V, 0.85 (25%) in ωB97M(2) and 0.32 (9.4%) in CCSD(T). On the 3 that burn ligands, the mean absolute error was 1.68 eV (2.7% of the mean size) in ωB97M-V, 1.68 (2.7%) in ωB97M(2) and 0.32 (2.1%) in CCSD(T) (on the 1 that gave a value). No scored case had Rh or Ir.", "enthalpy_at_25_°C_eV": {"CCSD(T)": 14.49, "ωB97M-V": 15.73, "ωB97M(2)": 15.48}}}, "doses": [{"dose": "Pt(CH3)2(cod)", "sum": "Pt(CH3)2(cod)(g) → Pt(s) + CCHCHCHCCHCHC* + 1/2 CCHCHC* + 6 H2(g)", "steps": [{"step": "Pt(CH3)2(cod)(g) → Pt(CH3)2(cod)*", "rev-vdW-DF2": [-2.1, 0.0, 3.6, 3.6, 3.6], "r²SCAN+rVV10": [-2.68, 0.0, 3.6, 3.6, 3.6], "optB88-vdW": [-2.19, 0.0, 3.6, 3.6, 3.6], "RPBE": [0.37, 0.37, -6.4, -5.6, -5.0]}, {"step": "Pt(CH3)2(cod)* → Pt(CH3)(cod)* + CH3*, with no saddle by assumption", "note": "Many starts of Pt(CH3)2(cod)* fell apart as they relaxed on the learned potential PET-MAD, so the simulation lets it split and rejoin with no saddle, beside any path that has one. DFT didn't test that.", "reaction_energy_eV": {"rev-vdW-DF2": -0.61, "r²SCAN+rVV10": -0.64, "optB88-vdW": -0.59, "RPBE": -0.8}}, {"step": "Pt(CH3)(cod)* → Pt(cod)* + CH3*", "rev-vdW-DF2": [-0.84, 0.45, 9.0, 9.8, 10.3], "r²SCAN+rVV10": [-0.84, 0.5, 8.4, 9.3, 9.9], "optB88-vdW": [-0.84, 0.5, 8.4, 9.3, 9.9], "RPBE": [-1.31, 0.34, 10.1, 10.7, 11.1], "bonds_at_the_saddle": "Pt–C 2.28 Å", "log10_prefactor": 13.7}, {"step": "Pt(cod)* → Pt(cyclo[CH2CH2CHCHCH2CHCHCH])* + H*", "rev-vdW-DF2": [0.28, 1.15, 2.6, 4.4, 5.7], "r²SCAN+rVV10": [0.07, 1.18, 2.3, 4.1, 5.5], "optB88-vdW": [0.41, 1.16, 2.5, 4.3, 5.6], "RPBE": [0.87, 1.4, -0.1, 2.2, 3.8], "bonds_at_the_saddle": "C–H 1.60 Å", "log10_prefactor": 14.6}, {"step": "Pt(cyclo[CH2CH2CHCHCH2CHCHCH])* → Pt* + cyclo[CH2CH2CHCHCH2CHCHCH]*", "note": "Its top is the highest of several saddles.", "rev-vdW-DF2": [0.52, 1.34, -1.3, 1.2, 2.9], "r²SCAN+rVV10": [0.38, 1.27, -0.6, 1.7, 3.4], "optB88-vdW": [0.56, 1.37, -1.6, 0.9, 2.7], "RPBE": [0.91, 1.77, -5.9, -2.6, -0.3], "bonds_at_the_saddle": "Pt–C 2.69 Å", "log10_prefactor": 12.9}, {"step": "cyclo[CH2CH2CHCHCH2CHCHCH]* → cyclo[CCHCH2CH2CHCHCH2CH]* + H*", "rev-vdW-DF2": [0.06, 0.66, 7.5, 8.5, 9.2], "r²SCAN+rVV10": [-0.06, 0.6, 8.1, 9.0, 9.7], "optB88-vdW": [0.18, 0.77, 6.2, 7.5, 8.4], "RPBE": [0.16, 0.76, 6.4, 7.6, 8.5], "bonds_at_the_saddle": "C–H 1.58 Å", "log10_prefactor": 14.3}, {"step": "cyclo[CCHCH2CH2CHCHCH2CH]* → cyclo[CCH2CH2CHCCHCH2CH]* + H*", "rev-vdW-DF2": [-0.28, 0.48, 9.1, 9.7, 10.2], "r²SCAN+rVV10": [-0.33, 0.47, 9.2, 9.8, 10.2], "optB88-vdW": [-0.15, 0.62, 7.6, 8.5, 9.1], "RPBE": [-0.09, 0.68, 7.0, 8.0, 8.7], "bonds_at_the_saddle": "C–H 1.50 Å", "log10_prefactor": 13.9}, {"step": "cyclo[CCH2CH2CHCCHCH2CH]* → cyclo[CCHCH2CHCCHCH2CH]* + H*", "rev-vdW-DF2": [-0.07, 0.78, 6.0, 7.3, 8.2], "r²SCAN+rVV10": [-0.17, 0.75, 6.4, 7.6, 8.4], "optB88-vdW": [0.05, 0.9, 4.7, 6.2, 7.3], "RPBE": [0.09, 0.93, 4.4, 5.9, 7.0], "bonds_at_the_saddle": "C–H 1.58 Å", "log10_prefactor": 14.1}, {"step": "cyclo[CCHCH2CHCCHCH2CH]* → cyclo[CCCH2CHCCHCH2CH]* + H*", "rev-vdW-DF2": [0.21, 1.02, 3.6, 5.4, 6.6], "r²SCAN+rVV10": [0.05, 0.94, 4.4, 6.0, 7.1], "optB88-vdW": [0.33, 1.13, 2.4, 4.4, 5.7], "RPBE": [0.33, 1.14, 2.4, 4.3, 5.7], "bonds_at_the_saddle": "C–H 1.51 Å", "log10_prefactor": 14.3}, {"step": "cyclo[CCCH2CHCCHCH2CH]* → cyclo[CCCHCH2CHCCHCH]* + H*", "rev-vdW-DF2": [0.11, 1.05, 3.8, 5.5, 6.7], "r²SCAN+rVV10": [0.0, 1.1, 3.3, 5.0, 6.3], "optB88-vdW": [0.21, 1.07, 3.5, 5.3, 6.5], "RPBE": [0.23, 1.1, 3.2, 5.0, 6.3], "bonds_at_the_saddle": "C–H 1.35 Å", "log10_prefactor": 14.7}, {"step": "cyclo[CCCHCH2CHCCHCH]* → CCHCH2CHCCHCHC*", "rev-vdW-DF2": [-0.67, 1.03, 2.8, 4.7, 6.0], "r²SCAN+rVV10": [-0.81, 1.03, 2.8, 4.7, 6.0], "optB88-vdW": [-0.71, 0.99, 3.2, 5.0, 6.3], "RPBE": [-0.81, 0.97, 3.5, 5.2, 6.5], "bonds_at_the_saddle": "C–C 1.98 Å", "log10_prefactor": 13.7}, {"step": "CCHCH2CHCCHCHC* → CCHCHCHCCHCHC* + H*", "rev-vdW-DF2": [0.18, 1.07, 3.5, 5.3, 6.5], "r²SCAN+rVV10": [0.1, 1.13, 2.9, 4.7, 6.0], "optB88-vdW": [0.25, 1.11, 3.1, 4.9, 6.2], "RPBE": [0.31, 1.17, 2.5, 4.4, 5.7], "bonds_at_the_saddle": "C–H 1.52 Å", "log10_prefactor": 14.7}, {"step": "CH3* → CH2* + H*", "times": "2", "rev-vdW-DF2": [0.09, 0.7, 5.6, 6.7, 7.5], "r²SCAN+rVV10": [-0.02, 0.63, 6.4, 7.3, 8.0], "optB88-vdW": [0.22, 0.83, 4.2, 5.6, 6.5], "RPBE": [0.28, 0.88, 3.7, 5.2, 6.2], "bonds_at_the_saddle": "C–H 1.54 Å", "log10_prefactor": 12.9}, {"step": "CH2* → CH* + H*", "times": "2", "rev-vdW-DF2": [-0.62, 0.18, 12.1, 12.3, 12.4], "r²SCAN+rVV10": [-0.77, 0.08, 13.0, 13.1, 13.1], "optB88-vdW": [-0.5, 0.28, 11.0, 11.3, 11.6], "RPBE": [-0.52, 0.27, 11.2, 11.5, 11.7], "bonds_at_the_saddle": "C–H 1.35 Å", "log10_prefactor": 13.9}, {"step": "CH* → C* + H*", "rev-vdW-DF2": [0.46, 1.2, 1.6, 3.6, 5.1], "r²SCAN+rVV10": [0.29, 1.1, 2.6, 4.5, 5.8], "optB88-vdW": [0.55, 1.3, 0.5, 2.8, 4.4], "RPBE": [0.61, 1.36, -0.1, 2.2, 3.9], "bonds_at_the_saddle": "C–H 1.54 Å", "log10_prefactor": 14.2}, {"step": "2 CH* → C2H2*", "times": "1/2", "note": "Its lowest proposed path had no saddle. Any further barrier is the height of a pose on that path over the lowest one.", "rev-vdW-DF2": [0.65, 1.58, -3.9, -0.9, 1.2], "r²SCAN+rVV10": [0.79, 1.68, -5.0, -1.8, 0.4], "optB88-vdW": [0.61, 1.58, -3.9, -0.9, 1.2], "RPBE": [0.66, 1.61, -4.2, -1.2, 0.9], "log10_prefactor": 13.0}, {"step": "C2H2* + C* → CHCHC*", "times": "1/2", "rev-vdW-DF2": [0.11, 1.41, -1.6, 1.0, 2.8], "r²SCAN+rVV10": [0.22, 1.59, -3.5, -0.6, 1.5], "optB88-vdW": [0.08, 1.36, -1.1, 1.4, 3.2], "RPBE": [0.05, 1.35, -0.9, 1.5, 3.3], "bonds_at_the_saddle": "C–C 2.11 Å", "log10_prefactor": 13.4}, {"step": "CHCHC* + C* → CCHCHC*", "times": "1/2", "rev-vdW-DF2": [-0.48, 1.35, -1.1, 1.4, 3.2], "r²SCAN+rVV10": [-0.31, 1.56, -3.3, -0.5, 1.5], "optB88-vdW": [-0.5, 1.33, -0.9, 1.5, 3.3], "RPBE": [-0.54, 1.31, -0.7, 1.7, 3.4], "bonds_at_the_saddle": "C–C 2.19 Å", "log10_prefactor": 13.3}, {"step": "2 H* → H2*, with no saddle by assumption", "times": "6", "note": "Many starts of H2* fell apart as they relaxed on the learned potential PET-MAD, so the simulation lets it split and rejoin with no saddle, beside any path that has one. DFT didn't test that.", "reaction_energy_eV": {"rev-vdW-DF2": 0.86, "r²SCAN+rVV10": 1.13, "optB88-vdW": 0.69, "RPBE": 0.65}}, {"step": "H2* → H2(g)", "times": "6", "rev-vdW-DF2": [0.06, 0.06, 11.6, 11.6, 11.5], "r²SCAN+rVV10": [0.08, 0.08, 11.4, 11.4, 11.3], "optB88-vdW": [0.07, 0.07, 11.5, 11.5, 11.4], "RPBE": [-0.04, 0.0, 12.7, 12.4, 12.3], "log10_prefactor": 12.1}, {"step": "Pt* → Pt(s)", "reaction_energy_eV": {"rev-vdW-DF2": -1.16, "r²SCAN+rVV10": -1.13, "optB88-vdW": -1.11, "RPBE": -1.03}}]}, {"dose": "HCOOH", "sum": "CCHCHCHCCHCHC* + 1/2 CCHCHC* + 10 HCOOH(g) → 20 CO(g) + 13 H2(g)", "steps": [{"step": "CCHCHCHCCHCHC* → CHCHCCHCHC* + CHC*", "rev-vdW-DF2": [0.69, 1.34, 0.1, 2.5, 4.1], "r²SCAN+rVV10": [0.62, 1.41, -0.6, 1.9, 3.6], "optB88-vdW": [0.64, 1.21, 1.4, 3.6, 5.1], "RPBE": [0.55, 1.17, 1.9, 4.0, 5.4], "bonds_at_the_saddle": "C–C 2.41 Å", "log10_prefactor": 14.2}, {"step": "CHCHCCHCHC* → CHCCHCHC* + CH*", "rev-vdW-DF2": [-0.25, 1.01, 2.7, 4.5, 5.8], "r²SCAN+rVV10": [-0.39, 0.95, 3.3, 5.0, 6.2], "optB88-vdW": [-0.11, 1.14, 1.3, 3.3, 4.7], "RPBE": [-0.15, 1.12, 1.5, 3.5, 4.9], "bonds_at_the_saddle": "C–C 1.96 Å", "log10_prefactor": 13.3}, {"step": "CHCCHCHC* → CCHCHC* + CH*", "rev-vdW-DF2": [-0.34, 1.32, -0.6, 1.8, 3.5], "r²SCAN+rVV10": [-0.67, 1.27, -0.1, 2.2, 3.8], "optB88-vdW": [-0.18, 1.39, -1.3, 1.2, 3.0], "RPBE": [-0.12, 1.38, -1.2, 1.3, 3.1], "bonds_at_the_saddle": "C–C 1.92 Å", "log10_prefactor": 13.4}, {"step": "CCHCHC* → CHCHC* + C*", "times": "3/2", "rev-vdW-DF2": [0.48, 1.83, -5.7, -2.4, 0.0], "r²SCAN+rVV10": [0.31, 1.87, -6.2, -2.8, -0.3], "optB88-vdW": [0.5, 1.83, -5.7, -2.4, 0.0], "RPBE": [0.54, 1.85, -6.0, -2.6, -0.2], "bonds_at_the_saddle": "C–C 2.19 Å", "log10_prefactor": 13.7}, {"step": "HCOOH(g) → HCOOH*", "times": "10", "rev-vdW-DF2": [-0.62, 0.0, 5.1, 5.0, 5.0], "r²SCAN+rVV10": [-0.82, 0.0, 5.1, 5.0, 5.0], "optB88-vdW": [-0.64, 0.0, 5.1, 5.0, 5.0], "RPBE": [0.04, 0.04, 0.9, 1.1, 1.3]}, {"step": "CHCHC* → C2H2* + C*", "times": "3/2", "rev-vdW-DF2": [-0.11, 1.31, -0.1, 2.3, 3.9], "r²SCAN+rVV10": [-0.22, 1.37, -0.7, 1.8, 3.5], "optB88-vdW": [-0.08, 1.28, 0.2, 2.5, 4.1], "RPBE": [-0.05, 1.3, 0.0, 2.3, 4.0], "bonds_at_the_saddle": "C–C 2.11 Å", "log10_prefactor": 13.8}, {"step": "HCOOH* → COOH* + H*", "times": "10", "rev-vdW-DF2": [-0.46, 0.68, 6.8, 7.9, 8.7], "r²SCAN+rVV10": [-0.68, 0.68, 6.9, 8.0, 8.7], "optB88-vdW": [-0.34, 0.75, 6.2, 7.4, 8.2], "RPBE": [-0.26, 0.69, 6.8, 7.9, 8.7], "bonds_at_the_saddle": "C–H 1.34 Å", "log10_prefactor": 13.9}, {"step": "COOH* → CO* + OH*", "times": "10", "rev-vdW-DF2": [0.13, 0.58, 7.6, 8.6, 9.3], "r²SCAN+rVV10": [0.07, 0.63, 7.1, 8.2, 9.0], "optB88-vdW": [0.14, 0.54, 8.0, 8.9, 9.6], "RPBE": [0.21, 0.57, 7.7, 8.7, 9.5], "bonds_at_the_saddle": "C–O 1.86 Å", "log10_prefactor": 13.7}, {"step": "C2H2* → 2 CH*", "times": "3/2", "note": "Its lowest proposed path had no saddle. Any further barrier is the height of a pose on that path over the lowest one.", "rev-vdW-DF2": [-0.65, 0.93, 3.4, 5.0, 6.2], "r²SCAN+rVV10": [-0.79, 0.89, 3.8, 5.3, 6.5], "optB88-vdW": [-0.61, 0.97, 3.0, 4.7, 5.9], "RPBE": [-0.66, 0.95, 3.2, 4.8, 6.0], "log10_prefactor": 13.2}, {"step": "CHC* → CH* + C*", "rev-vdW-DF2": [-0.85, 0.67, 5.3, 6.5, 7.4], "r²SCAN+rVV10": [-1.0, 0.57, 6.3, 7.4, 8.1], "optB88-vdW": [-0.84, 0.76, 4.4, 5.8, 6.7], "RPBE": [-0.84, 0.81, 3.9, 5.3, 6.4], "bonds_at_the_saddle": "C–C 1.52 Å", "log10_prefactor": 12.4}, {"step": "CH* → C* + H*", "times": "6", "values": "as above"}, {"step": "OH* + C* → COH*", "times": "10", "rev-vdW-DF2": [-1.29, 0.71, 5.7, 7.0, 7.9], "r²SCAN+rVV10": [-1.1, 0.84, 4.3, 5.8, 6.9], "optB88-vdW": [-1.31, 0.71, 5.7, 7.0, 8.0], "RPBE": [-1.55, 0.61, 6.8, 7.9, 8.7], "bonds_at_the_saddle": "C–O 2.21 Å", "log10_prefactor": 13.3}, {"step": "COH* → CO* + H*", "times": "10", "rev-vdW-DF2": [-0.48, 0.95, 4.2, 5.7, 6.8], "r²SCAN+rVV10": [-0.52, 1.0, 3.7, 5.3, 6.4], "optB88-vdW": [-0.47, 0.98, 3.9, 5.5, 6.6], "RPBE": [-0.48, 1.01, 3.6, 5.2, 6.4], "bonds_at_the_saddle": "O–H 1.31 Å", "log10_prefactor": 14.1}, {"step": "CO* → CO(g)", "times": "20", "rev-vdW-DF2": [1.92, 1.92, -3.7, -0.2, 2.2], "r²SCAN+rVV10": [2.15, 2.15, -6.1, -2.2, 0.5], "optB88-vdW": [1.82, 1.82, -2.6, 0.7, 2.9], "RPBE": [1.41, 1.41, 1.8, 4.3, 6.0], "log10_prefactor": 16.7}, {"step": "2 H* → H2*, with no saddle by assumption", "times": "13", "values": "as above"}, {"step": "H2* → H2(g)", "times": "13", "values": "as above"}]}]}, "competing_reactions": {"fastest_steps_of_each_reactant_and_ligand": {"Pt(CH3)2(cod)*": [{"step": "Pt(CH3)2(cod)* → Pt(CH3)(cod)* + CH3*, with no saddle by assumption", "values": "as above"}, {"step": "Pt(CH3)2(cod)* → Pt(CH3)2* + cod*", "note": "Its lowest proposed path only rose, with no saddle, so the barrier is a lower bound for that path.", "rev-vdW-DF2": [-0.49, 0.33, 10.9, 11.5, 11.9], "r²SCAN+rVV10": [-0.6, 0.36, 10.5, 11.2, 11.7], "optB88-vdW": [-0.43, 0.24, 11.9, 12.3, 12.6], "RPBE": [-0.66, 0.02, 13.0, 13.1, 13.1], "log10_prefactor": 14.4}, {"step": "Pt(CH3)2(cod)* → Pt(cyclo[CH2CH2CHCHCH2CHCHCH])(CH3)2* + H*", "rev-vdW-DF2": [-0.47, 0.51, 9.6, 10.4, 11.0], "r²SCAN+rVV10": [-0.65, 0.5, 9.6, 10.4, 11.0], "optB88-vdW": [-0.33, 0.49, 9.8, 10.6, 11.1], "RPBE": [-0.28, 0.45, 10.2, 10.9, 11.4], "bonds_at_the_saddle": "C–H 2.58 Å", "log10_prefactor": 14.9}, {"step": "Pt(CH3)2(cod)* → Pt(CH3)2(cod)(g)", "rev-vdW-DF2": [2.1, 2.1, -3.2, 0.6, 3.3], "r²SCAN+rVV10": [2.68, 2.68, -9.4, -4.5, -1.1], "optB88-vdW": [2.19, 2.19, -4.1, -0.2, 2.6], "RPBE": [-0.37, 0.0, 13.0, 13.1, 13.1], "log10_prefactor": 19.1}], "HCOOH*": [{"step": "HCOOH* → HCOOH(g)", "rev-vdW-DF2": [0.62, 0.62, 10.2, 11.2, 11.9], "r²SCAN+rVV10": [0.82, 0.82, 8.0, 9.4, 10.4], "optB88-vdW": [0.64, 0.64, 9.9, 11.0, 11.7], "RPBE": [-0.04, 0.0, 13.0, 13.1, 13.1], "log10_prefactor": 16.7}, {"step": "HCOOH* → HCOO* + H*", "rev-vdW-DF2": [-0.11, 0.52, 8.2, 8.9, 9.5], "r²SCAN+rVV10": [-0.3, 0.5, 8.4, 9.2, 9.7], "optB88-vdW": [-0.06, 0.52, 8.2, 9.0, 9.5], "RPBE": [0.12, 0.61, 7.3, 8.2, 8.9], "bonds_at_the_saddle": "O–H 1.70 Å", "log10_prefactor": 13.5}, {"step": "HCOOH* → COOH* + H*", "values": "as above"}], "CH3*": [{"step": "CH3* → CH2* + H*", "values": "as above"}, {"step": "CH3* → CH3(g)", "rev-vdW-DF2": [2.28, 2.28, -7.2, -3.2, -0.5], "r²SCAN+rVV10": [2.24, 2.24, -6.8, -2.9, -0.2], "optB88-vdW": [2.25, 2.25, -6.9, -3.0, -0.3], "RPBE": [1.75, 1.75, -1.6, 1.4, 3.5], "log10_prefactor": 16.8}], "cod*": [{"step": "cod* → cyclo[CH2CH2CHCHCH2CHCHCH]* + H*", "rev-vdW-DF2": [-0.33, 0.67, 7.5, 8.5, 9.3], "r²SCAN+rVV10": [-0.48, 0.72, 7.1, 8.1, 8.9], "optB88-vdW": [-0.2, 0.68, 7.5, 8.5, 9.2], "RPBE": [-0.11, 0.73, 6.9, 8.1, 8.8], "bonds_at_the_saddle": "C–H 1.53 Å", "log10_prefactor": 14.4}, {"step": "cod* → cod(g)", "rev-vdW-DF2": [2.21, 2.21, -3.9, 0.2, 3.0], "r²SCAN+rVV10": [2.73, 2.73, -9.4, -4.4, -0.9], "optB88-vdW": [2.14, 2.14, -3.2, 0.8, 3.5], "RPBE": [0.17, 0.17, 13.0, 13.1, 13.1], "log10_prefactor": 19.6}]}, "the_precursor_alone": {"about": "One dose and purge of the precursor on the clean face at 400 °C, in rev-vdW-DF2's simulation.", "gases_given_off_less_taken_up_per_nm2": {"H2(g)": 14, "Pt(CH3)2(cod)(g)": -2.4, "C2H2(g)": 0.18, "cod(g)": 0.14, "CH4(g)": 0.11}, "left_on_each_nm2": {"CCHCHCHCCHCHC*": 2.3, "CCHCHC*": 0.59, "CCHCHCHC*": 0.21, "CHCCHCHC*": 0.19}, "one_of_its_routes": "Pt(CH3)2(cod)(g) → Pt(s) + CCHCHCHCCHCHC* + 1/2 CCHCHC* + 6 H2(g)", "steps": [{"step": "Pt(CH3)2(cod)(g) → Pt(CH3)2(cod)*", "values": "as above"}, {"step": "Pt(CH3)2(cod)* → Pt(CH3)(cod)* + CH3*, with no saddle by assumption", "values": "as above"}, {"step": "Pt(CH3)(cod)* → Pt(cod)* + CH3*", "values": "as above"}, {"step": "Pt(cod)* → Pt(cyclo[CH2CH2CHCHCH2CHCHCH])* + H*", "values": "as above"}, {"step": "Pt(cyclo[CH2CH2CHCHCH2CHCHCH])* → Pt* + cyclo[CH2CH2CHCHCH2CHCHCH]*", "values": "as above"}, {"step": "cyclo[CH2CH2CHCHCH2CHCHCH]* → cyclo[CCHCH2CH2CHCHCH2CH]* + H*", "values": "as above"}, {"step": "cyclo[CCHCH2CH2CHCHCH2CH]* → cyclo[CCH2CH2CHCCHCH2CH]* + H*", "values": "as above"}, {"step": "cyclo[CCH2CH2CHCCHCH2CH]* → cyclo[CCHCH2CHCCHCH2CH]* + H*", "values": "as above"}, {"step": "cyclo[CCHCH2CHCCHCH2CH]* → cyclo[CCCH2CHCCHCH2CH]* + H*", "values": "as above"}, {"step": "cyclo[CCCH2CHCCHCH2CH]* → cyclo[CCCHCH2CHCCHCH]* + H*", "values": "as above"}, {"step": "cyclo[CCCHCH2CHCCHCH]* → CCHCH2CHCCHCHC*", "values": "as above"}, {"step": "CCHCH2CHCCHCHC* → CCHCHCHCCHCHC* + H*", "values": "as above"}, {"step": "CH3* → CH2* + H*", "times": "2", "values": "as above"}, {"step": "CH2* → CH* + H*", "times": "2", "values": "as above"}, {"step": "CH* → C* + H*", "values": "as above"}, {"step": "2 CH* → C2H2*", "times": "1/2", "values": "as above"}, {"step": "C2H2* + C* → CHCHC*", "times": "1/2", "values": "as above"}, {"step": "CHCHC* + C* → CCHCHC*", "times": "1/2", "values": "as above"}, {"step": "2 H* → H2*, with no saddle by assumption", "times": "6", "values": "as above"}, {"step": "H2* → H2(g)", "times": "6", "values": "as above"}, {"step": "Pt* → Pt(s)", "values": "as above"}]}, "by_thermodynamics": {"about": "Each reactant's most favourable overall reaction by itself or with the film, whatever its rate, among the calculated solids and this network's gases, by rev-vdW-DF2's free energy at 300 °C.", "Pt(CH3)2(cod)": {"reaction": "Pt(CH3)2(cod)(g) → Pt(s) + 11/2 C(s) + 9/2 CH4(g)", "electronic energy, and free energy at 200, 300 and 400 °C with each gas at 1 bar, in eV": {"rev-vdW-DF2": [-4.5, -6.96, -7.41, -7.86], "r²SCAN+rVV10": [-4.66, -7.12, -7.57, -8.02], "optB88-vdW": [-4.57, -7.03, -7.49, -7.93], "RPBE": [-4.2, -6.66, -7.12, -7.56]}, "agreement": "The functionals agree on the sign at 300 °C, where they differ by up to 0.45 eV, or 6% of its mean size."}, "HCOOH": {"reaction": "HCOOH(g) → 3/4 CO2(g) + 1/4 CH4(g) + 1/2 H2O(g)", "electronic energy, and free energy at 200, 300 and 400 °C with each gas at 1 bar, in eV": {"rev-vdW-DF2": [-0.48, -0.78, -0.84, -0.9], "r²SCAN+rVV10": [-0.51, -0.81, -0.87, -0.93], "optB88-vdW": [-0.5, -0.8, -0.86, -0.92], "RPBE": [-0.62, -0.92, -0.98, -1.04]}, "agreement": "The functionals agree on the sign at 300 °C, where they differ by up to 0.14 eV, or 16% of its mean size."}}, "decomposition_in_the_gas": {"method": "Single points in Gaussian bases in our DFT code, on PBE0-D3(BJ) structures, for the single steps that a search with the learned potential OrbMol-v2 found likeliest. Saddles have transition-state theory's rates, and bonds that break without one a ceiling, from rejoining at every collision. The rates are for 10 Pa of the vapour in 100 Pa of N2, and are forward ones alone, so less is lost where the products rejoin. Surfaces, chains and routes of several steps aren't counted, and can be far faster. Against 5 measured rates of silanes' and aluminium alkyls' eliminations at high pressure, the rates were off by a mean factor of 18.1 in ωB97M-V, 19.8 in PBE0-D3(BJ) and 86.0 in r²SCAN-D4. As free-energy barriers, in ωB97M-V, 8 differences between them of over 0.2 eV (0.68 on average) were 29% off, and 100% had the right sign. So ωB97M-V missed our pass mark (tenfold, with differences under 50% off and 85% right in sign). No transition metal's rate was checked, nor the slowing at low pressure. These rates aren't in the simulation.", "Pt(CH3)2(cod)": {"fastest_at_400_°C": "Pt(CH3)2(cod) → Pt(CH3)2 + cod", "doubts": ["The total lacks Pt(CH3)2(cod) → Pt(cod) + C2H6, which has no rate but may be faster.", "A cyclic diene can pass its hydrogens to the metal and on to another ligand, or lose them as H2, in several steps, which the total lacks."], "log10 of a ceiling on the calculated channels' forward rate per second at 200, 300 and 400 °C": {"ωB97M-V": [-5.3, -0.9, 2.2], "PBE0-D3(BJ)": [-5.6, -1.1, 2.0], "r²SCAN-D4": [-6.0, -1.4, 1.7], "ωB97M(2)": [-8.2, -3.2, 0.2], "CCSD(T)": [-5.4, -0.9, 2.2]}}, "HCOOH": {"fastest_at_400_°C": "HCOOH → H2O + CO", "log10 of the calculated channels' forward rate per second at 200, 300 and 400 °C": {"ωB97M-V": [-18.4, -13.1, -9.4], "PBE0-D3(BJ)": [-18.0, -12.8, -9.1], "r²SCAN-D4": [-16.7, -11.7, -8.2], "ωB97M(2)": [-18.3, -13.0, -9.3], "CCSD(T)": [-18.4, -13.1, -9.3]}}}}, "simulated_growth": {"about": "Simulated every 25 °C. Growth is the metal's atoms a nm² in the last cycle, and counts from 0.15. It's unlimited, as in chemical vapour deposition, if it's over 30 or if a dose of the precursor by itself still deposits over a quarter as much after 200 to 1,900 s of it, on the shared steps, which lack any traps or routes that this cycle's add. That deposit may then still be changing, by tenfold or more. What one reactant deposits otherwise is named at about that share, and etching is a net loss of the metal. Such rates assume an endless supply of gas. Self-limited growth needn't be saturated, since the cycle may clear the residues that stop a reactant by itself. A window is where growth is self-limited, the metal's share of the deposit is within 9 at.% of the film's, the precursor doesn't go on depositing with its residues, and no foreign solid is named. One is named only if it's favoured at the end of every dose (in unlimited growth, of the precursor's), among the elements and the incomplete set of compounds, nearly all binary, that were calculated. The face also has to hold over one atom a nm² of each of its foreign elements, even if only in whole ligands, so a solid may be favoured within a window too. Of several, the one that gains most for each of its atoms is named, though another may be more stable. Where the cycles swing, and no solid passes that test in all of them, one that passes it in over half of them is named. All four functionals put every checked deposition from a halide, a carbonyl or RuO4 too far uphill, by about half of its enthalpy's mean size, so a lack of growth, or etching, may be false even where they agree.", "doubt": "As the precursor lands, a ligand already lets go of much of its hold on the metal, so its binding includes that, and its first barriers aren't those of the whole molecule. Whether a search finds such a form is partly chance, and can make similar precursors' binding differ by over 2 eV. The precursor's carbon has no sink in the model's main runs, so any that stays shuts the face, and limits the growth by assumption. A lack of deposition by the precursor alone, or a window's upper end, is therefore no sign that it's stable. In the other limit, if its carbon can also become graphite with no barrier, which may be too easy, the precursor alone first goes on depositing at 450 °C in rev-vdW-DF2. Only bare C atoms and chains become graphite, so any other fragments can jam the face, and delay that by over 100 K. ", "rev-vdW-DF2": {"outcomes": {"50 to 425 °C": "no growth of Pt, with solid C favoured", "450 to 500 °C": "self-limited growth", "525 °C": "no growth of Pt, with solid C favoured", "550 °C": "self-limited growth, with solid C favoured", "575 to 650 °C": "self-limited growth"}, "°C": [100, 150, 200, 250, 300, 350, 400], "Pt in a cycle": [0, 0.0067, 0, 0, 0, 0, 0], "Pt from the precursor alone, with no sink for its carbon": [0, 0.011, 0, 0, 0, 0, 0.013], "Pt from the precursor alone, if its residues can form solids, and its carbon graphite, with no barrier": [0, 0.011, 0.0078, 0, 0, 0, 0], "where_the_layer_swings_from_cycle_to_cycle_so_that_the_last_ones'_mean_is_given": "550 °C", "C left in broken ligands by its first dose": [9.6, 16, 18, 21, 23, 23, 23], "at_400_°C_where_the_cycles_give_no_growth": {"left_on_each_nm2": {"CCHCHCHC*": 4.1, "CCHCHC*": 0.39}, "most_limiting_step": "The face is still slowly filling with C, of which the doses remove less than they bring."}}, "r²SCAN+rVV10": {"outcomes": {"50 to 450 °C": "no growth of Pt, with solid C favoured", "475 to 500 °C": "self-limited growth", "525 to 575 °C": "no growth of Pt, with solid C favoured", "600 to 650 °C": "self-limited growth"}, "°C": [100, 150, 200, 250, 300, 350, 400], "Pt in a cycle": [0, 0, 0, 0, 0, 0, 0], "Pt from the precursor alone, with no sink for its carbon": [0, 0.02, 0, 0, 0, 0, 0.0074], "Pt from the precursor alone, if its residues can form solids, and its carbon graphite, with no barrier": [0, 0.027, 0, 0, 0, 0, 0], "where_the_layer_swings_from_cycle_to_cycle_so_that_the_last_ones'_mean_is_given": "600 °C", "C left in broken ligands by its first dose": [12, 17, 18, 20, 22, 22, 22], "at_400_°C_where_the_cycles_give_no_growth": {"left_on_each_nm2": {"CCHCHCHC*": 3.8, "CCHCHC*": 0.68}, "most_limiting_step": "None was found within a few cycles, but making Pt(CH3)(cod)* → Pt(CH3)* + cod* ten times faster both ways helps later. Over the last 20 of 200 more cycles the mean growth is 5.2e-06 with that haste, and 2.9e-06 without. No other step was followed so long."}}, "optB88-vdW": {"outcomes": {"50 to 400 °C": "no growth of Pt, with solid C favoured", "425 to 450 °C": "self-limited growth, with solid C favoured", "475 to 650 °C": "self-limited growth"}, "°C": [100, 150, 200, 250, 300, 350, 400], "Pt in a cycle": [0, 0.0097, 0, 0, 0, 0, 0], "Pt from the precursor alone, with no sink for its carbon": [0, 0.007, 0.013, 0, 0, 0, 0], "Pt from the precursor alone, if its residues can form solids, and its carbon graphite, with no barrier": [0, 0.007, 0.022, 0, 0, 0.021, 3.4], "C left in broken ligands by its first dose": [5.8, 14, 17, 21, 24, 24, 24], "at_400_°C_where_the_cycles_give_no_growth": {"left_on_each_nm2": {"CCHCHCHC*": 4.5}, "most_limiting_step": "The face is still slowly filling with C, of which the doses remove less than they bring."}}, "RPBE": {"outcomes": {"50 to 650 °C": "no growth of Pt"}, "°C": [100, 150, 200, 250, 300, 350, 400], "Pt in a cycle": [0, 0, 0, 0, 0, 0, 0], "Pt from the precursor alone, with no sink for its carbon": [0, 0, 0, 0, 0, 0, 0], "Pt from the precursor alone, if its residues can form solids, and its carbon graphite, with no barrier": [0, 0, 0, 0, 0, 0, 0], "C left in broken ligands by its first dose": [0, 0, 0, 0, 0, 0, 0], "at_400_°C_where_the_cycles_give_no_growth": {"left_on_each_nm2": {}, "most_limiting_step": "Pt(CH3)2(cod)(g) → Pt(CH3)2(cod)*, in the dose and purge of Pt(CH3)2(cod). Its barrier on the bare face is 0.37 eV. Made ten times faster both ways, it raises the growth a few cycles later from 0.00019 to 0.00048, the most of 45 tried that pile up no residue. Over the last 20 of 200 more cycles the mean growth is 0.00048 with that haste, and 0.00019 without."}}, "rev-vdW-DF2, if every adsorbate crowds every other": {"50 to 425 °C": "no growth of Pt, with solid C favoured", "450 to 500 °C": "self-limited growth", "525 to 600 °C": "no growth of Pt, with solid C favoured", "625 to 650 °C": "self-limited growth, with solid C favoured"}}, "one_simulated_cycle": {"about": "Cycle 3 of rev-vdW-DF2's simulation at 450 °C, on each nm². Only the largest amounts are given.", "doses": [{"dose": "Pt(CH3)2(cod)", "gases_given_off_less_taken_up": {"H2(g)": 14, "Pt(CH3)2(cod)(g)": -2.6, "C2H2(g)": 0.85, "cod(g)": 0.25, "CH4(g)": 0.11}, "left_after_its_purge": {"CCHCHCHCCHCHC*": 1.5, "CCHCHCHC*": 1.4, "CCHCHC*": 0.61, "CHCCHCHC*": 0.14}}, {"dose": "HCOOH", "gases_given_off_less_taken_up": {"HCOOH(g)": -14000, "H2(g)": 14000, "CO2(g)": 14000, "CO(g)": 720, "H2O(g)": 680, "C2H2(g)": 0.36}, "left_after_its_purge": {}}]}, "simulated_window_up_to_400_°C": {"rev-vdW-DF2": "none", "r²SCAN+rVV10": "none", "optB88-vdW": "none", "RPBE": "none", "agreement": "No functional has one.", "rev-vdW-DF2, if every adsorbate crowds every other": "none", "rev-vdW-DF2, if the steps whose tops weren't found have no barrier": "none", "solids_within_a_cycle": "At 450 °C rev-vdW-DF2 favours solid C after Pt(CH3)2(cod), by 1.17 eV an atom. The model keeps such atoms on top, for another dose to remove, so a real film may be less pure, or that solid."}}